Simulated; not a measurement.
{"formula": "Y3Ga7Al2", "space_group": "Cmmm", "property": "relaxed structure and formation energy", "method": {"name": "r²SCAN", "program": "dft", "known_error": "On alloys and other crystals with few anions or none in our tests, it missed measured formation enthalpies by 0.05 eV per atom and volumes by 1.5% on average. Its competing phases and elements may have used any of our builds. Put on one zero, their energies agreed within 0.13 meV per atom in nine of ten, but about one magnetic run in fifty ended in another state."}, "notes": ["A learned potential took the relaxation's first steps, and DFT finished it. No distortion of lower symmetry was looked for, except any that an order of spins or orbitals brings, so the crystal may be unstable against one.", "The hull is built from a list of measured and predicted phases of these elements, in the same method. Most of those were relaxed by a learned potential and then loosely by DFT, which in a few left the potential's cell as it was.", "In our tests the cohesive energies of 22 transition metals missed by 0.4 eV per atom on average, and a compound carries its elements' errors in proportion.", "The states at the Fermi level are averaged over about 0.1 eV.", "A label such as Y1 counts that element's sites, in the structure's order.", "The formation energy is relative to hcp Y (ferromagnetic in r²SCAN, unlike the real metal; the moments lower that metal by about 40 meV per Y atom), α-Ga and fcc Al.", "Our list of phases has no other structure of this formula, so none was compared."], "structure": {"cell": {"a": 4.174, "b": 26.946, "c": 4.186}, "sites": [["Y", "2a", 0, 0, 0], ["Y", "4j", 0, 0.3162, 0.5], ["Ga", "2c", 0.5, 0, 0.5], ["Ga", "4i", 0, 0.2277, 0], ["Ga", "4i", 0, 0.4175, 0], ["Ga", "4j", 0, 0.0822, 0.5], ["Al", "4i", 0, 0.1369, 0]], "relaxed_in": "r²SCAN", "before_relaxation": {"source": "a calculated one from the Alexandria database", "space_group": "Cmmm", "cell": {"a": 4.199, "b": 27.351, "c": 4.184}, "sites": [["Y", "2a", 0, 0, 0], ["Y", "4j", 0, 0.316, 0.5], ["Ga", "2c", 0.5, 0, 0.5], ["Ga", "4i", 0, 0.2278, 0], ["Ga", "4i", 0, 0.4174, 0], ["Ga", "4j", 0, 0.0819, 0.5], ["Al", "4i", 0, 0.1379, 0]]}}, "values": {"formation_energy_eV_per_atom": -0.523, "energy_above_hull_meV_per_atom": 61, "cohesive_energy_eV_per_atom": 3.81, "band_gap_eV": 0.0, "states_at_fermi_level_per_eV_per_atom": 0.29, "unenhanced_sommerfeld_coefficient_mJ_per_K2_per_mol_of_atoms": 0.67, "density_g_per_cm3": 5.71, "volume_Å3_per_atom": 19.62, "magnetic_order": "none", "dimensions_of_bonding": 3, "is_polar": false, "nearest_neighbours_Å": {"Ga–Ga": 2.41, "Ga–Al": 2.44, "Y–Ga": 2.96}, "neighbours": {"Y1": "12 Ga (4 at 2.96 and 8 at 3.05 Å) [cuboctahedron]", "Y2": "10 Ga (2 at 3.17, 4 at 3.18 and 4 at 3.44 Å) and 4 Al at 3.21 Å", "Ga1": "4 Y at 2.96 Å and 8 Ga (4 at 3.04 and 4 at 3.05 Å) [cuboctahedron]", "Ga2": "2 Ga at 2.41 Å, 1 Al at 2.44 Å and 6 Y (2 at 3.17 and 4 at 3.18 Å)", "Ga3 and Ga4": "2 Al at 2.55 to 2.56 Å (110° apart), 6 Ga at 2.96 to 3.05 Å and 4 Y (2 at 3.05 and 2 at 3.44 Å) [distorted cuboctahedron]", "Al": "5 Ga (1 at 2.44, 2 at 2.55 and 2 at 2.56 Å) and 4 Y at 3.21 Å"}, "lowest_mixture_of_other_formulas": [{"formula": "Y2Ga5", "space_group": "C2/m", "share_of_atoms": 0.583, "formation_energy_eV_per_atom": -0.669, "structure_is_by_analogy": true}, {"formula": "YGa2", "space_group": "P6/mmm", "share_of_atoms": 0.25, "formation_energy_eV_per_atom": -0.773, "structure_is_from": "the Materials Project"}, {"formula": "Al", "share_of_atoms": 0.167}], "energy_above_that_mixture_meV_per_atom": 61}, "notes_on_the_results": {"notes": ["No moments survive from a start with parallel spins."]}, "run_times": {"relaxation_and_ground_state": ["The learned potential PET-MAD, first guess at the structure, which DFT may not use (12 atoms): 10 s on 4 vCPUs (AMD EPYC).", "r²SCAN single point, 3 runs (12 atoms): from 8 s (140 k-points, light settings) to 17 s (60 k-points, spin-polarised) on 4 vCPUs (AMD EPYC), summing to 39 s.", "r²SCAN single point (12 atoms, 384 k-points): 11 s on 16 vCPUs (AMD EPYC).", "r²SCAN relaxation, 2 runs (12 atoms): 9 s (243 k-points, 5 steps) and 14 s (384 k-points, 4 steps) on 16 vCPUs (AMD EPYC).", "r²SCAN single point with band energies (12 atoms, 200 k-points, bands at 179 k-points): 10 s on 16 vCPUs (AMD EPYC).", "Together these used 15 vCPU-minutes."]}}